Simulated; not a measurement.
{"formula": "ErBi2O4Br", "space_group": "P4/mmm", "property": "Seebeck coefficient against doping and temperature", "of": {"carriers": "holes"}, "method": {"name": "Boltzmann equation at a constant relaxation time, on HSE06's bands without spin–orbit coupling, as our own script fitted them to its levels and r²SCAN's", "program": "Our DFT code and BoltzTraP2 26.3.1", "known_error": "In our only tests with gaps over 1 eV in r²SCAN, on three oxides and TiCoSb, whose gaps reach 2.2 eV, it fell short of all 14 measured coefficients, typically by a third. Those tests were with spin–orbit coupling. Our checks add no k-points between the lines that a note describes, so a value can occasionally be off by several times what they show, above all where many bands cross near an edge, as in a supercell."}, "notes": ["Each mass is that of one parabolic band with as many holes and the same conductivity or Seebeck coefficient.", "The values without an axis are for grains of all orientations side by side.", "While one sign of carrier conducts, the coefficient depends on how the relaxation time changes with energy, and not on its length. The second set of values has scattering in proportion to the density of states, which in doped crystals missed measurements by more, nearly always falling short, and sometimes had the wrong sign.", "Doping only moves the Fermi level in the static crystal's bands, which is crude at 10²¹ per cm³. Phonon drag and polarons are left out, and whether the crystal can be so doped or so heated isn't calculated.", "The remaining notes are on the crystal's structure and ground state.", "Er is calculated as trivalent, with its 4f electrons held in the core, so their moment and levels are left out. Its PAW file is pslibrary's, regenerated with an added f projector that was set by agreement with VASP.", "The gap in r²SCAN is typically 20 to 30% too narrow, by our tests.", "With spin–orbit coupling a gap in r²SCAN is usually too narrow, so it needn't be nearer the real one than the gap without.", "The ground state's values with spin–orbit coupling are our DFT code's without it, plus the changes that VASP finds in r²SCAN, since our DFT code can't add it with our PAW files that hold 4f electrons in the core."], "caution": "Some of these results are doubtful; see the notes after them.", "values": {"net_doping_per_cm3": [1e+18, 1e+19, 1e+20, 1e+21], "seebeck_coefficient_microvolt_per_K": {"300 K": [555, 358, 175, 66], "600 K": [661, 464, 272, 118], "900 K": [724, 526, 330, 154]}, "seebeck_coefficient_with_scattering_by_density_of_states_microvolt_per_K": {"300 K": [503, 306, 125, 16], "600 K": [591, 393, 201, 53], "900 K": [650, 452, 257, 94]}, "seebeck_coefficient_by_axis_microvolt_per_K": {"a": {"300 K": [551, 354, 170, 64], "600 K": [657, 459, 268, 118], "900 K": [723, 525, 330, 158]}, "c": {"300 K": [562, 365, 182, 68], "600 K": [668, 470, 278, 117], "900 K": [725, 526, 330, 148]}}, "conductivity_over_relaxation_time_1e18_per_ohm_m_s": {"300 K": [0.032, 0.32, 3.1, 27], "600 K": [0.029, 0.29, 2.9, 25], "900 K": [0.026, 0.26, 2.6, 23]}, "conductivity_over_relaxation_time_by_axis_1e18_per_ohm_m_s": {"a": {"300 K": [0.03, 0.3, 2.9, 23], "600 K": [0.027, 0.27, 2.6, 22], "900 K": [0.024, 0.23, 2.3, 21]}, "c": {"300 K": [0.036, 0.36, 3.6, 34], "600 K": [0.034, 0.34, 3.4, 31], "900 K": [0.031, 0.31, 3.1, 28]}}, "fermi_level_below_the_valence_band_top_eV": {"300 K": [-0.1, -0.04, 0.03, 0.19], "600 K": [-0.26, -0.14, -0.02, 0.17], "900 K": [-0.45, -0.27, -0.09, 0.13]}, "conductivity_mass_in_electron_masses": {"300 K": [0.88, 0.88, 0.9, 1.0], "600 K": [0.96, 0.96, 0.98, 1.1], "900 K": [1.1, 1.1, 1.1, 1.2]}, "seebeck_mass_in_electron_masses": {"300 K": [1.6, 1.6, 1.7, 2.2], "600 K": [1.8, 1.8, 1.9, 2.2], "900 K": [2.0, 2.0, 2.0, 2.1]}, "highest_power_factor_over_relaxation_time_1e10_W_per_m_K2_s": {"300 K": 12, "600 K": 35, "900 K": 55}, "doping_at_that_power_factor_per_cm3": {"300 K": 1e+21, "600 K": 1e+21, "900 K": 1e+21}, "seebeck_coefficient_at_that_power_factor_microvolt_per_K": {"300 K": 66, "600 K": 120, "900 K": 154}, "with_a_coefficient_of_at_least_100_microvolt_per_K": {"highest_power_factor_over_relaxation_time_1e10_W_per_m_K2_s": {"300 K": 10}, "doping_at_that_power_factor_per_cm3": {"300 K": 3e+20}, "seebeck_coefficient_at_that_power_factor_microvolt_per_K": {"300 K": 101}}, "gap_of_these_bands_eV": 2.35}, "structure": {"cell": {"a": 3.858, "c": 9.241}, "sites": [["Er", "1a", 0, 0, 0], ["Bi", "2h", 0.5, 0.5, 0.2666], ["O", "4i", 0, 0.5, 0.1464], ["Br", "1b", 0, 0, 0.5]], "relaxed_in": "r²SCAN", "starting_structure": "a measured one from the Crystallography Open Database"}, "ground_state": {"method": "r²SCAN", "program": "our DFT code", "energy_above_hull_meV_per_atom": 0, "magnetic_order_without_4f_moments": "none"}, "notes_on_the_results": {"notes": ["The bands are r²SCAN's, corrected by a fit to HSE06's own levels at 58 k-points. Near the edges the fit misses a point that is left out of it by about 2 meV, on average.", "The bands have a gap of 2.35 eV, against a gap of 1.86 eV in r²SCAN. The 4f electrons of Er are held in the core. That leaves out their moments, which would scatter the carriers, and their levels, which may lie in the gap and trap them.", "Within 0.3 eV of their top, the valence bands have maxima at R (2 valleys). Valleys with a barrier of under 15 meV between them count as one. Where two bands cross, the interpolation can make the crossing look like a valley.", "These bands leave out spin–orbit coupling, which our DFT code can't give with the PAW files that we made to hold 4f in the core. It would change the coefficient wherever it splits or moves a band's edge. In VASP's r²SCAN, the bands have a gap of 1.66 eV with it, and a gap of 1.84 eV without.", "The sums count the calculated bands' states within 1.2 eV of the band edges, with BoltzTraP2's limit on the Fermi function's argument (fd._FD_XMAX) set to 60. For the second set, our script finds the mean squared velocity at each energy in bins of 0.005 meV, on up to eight randomly shifted k-meshes.", "BoltzTraP2 interpolated the bands from 455 k-points that symmetry leaves distinct, and misses further points near the edges by about 1 meV. The crystal's lattice planes lie up to 9.2 Å apart, so each k-point near a band edge was put on a line of 12 across the zone, at right angles to those planes. As a check, the sums were repeated with lines of half as many, and with a Fourier series that is smoother from one line to the next, each time with other random shifts. That changes the given tables of Seebeck coefficients and conductivities by 1% or less, with a coefficient's size taken as at least 86 μV/K and at most 500.", "The highest power factor is sought among the dopings of 10¹⁷ to 10²¹ per cm³ that give the coefficient the carriers' own sign, and leave the Fermi level within 0.5 eV of the gap. At 300 and 900 K it is still rising at one of those limits. At 300 K its coefficient is under 100 μV/K in size, so the carriers' own conduction of heat would leave a poor thermoelectric.", "The remaining notes are on the crystal's structure and ground state.", "The ground state's band edges weren't searched for again with spin–orbit coupling, so its gap with that may be too wide."]}, "run_times": {"this_property": ["Our DFT code, r²SCAN single point with band energies, 6 runs (8 atoms, 72 k-points): from 5 s (bands at 10 k-points) to 15 s (bands at 146 k-points) on 4 vCPUs, summing to 51 s.", "Gaussian-process model of a hybrid's correction to the bands, 3 runs: 1 to 2 s each on 4 vCPUs (AMD EPYC), summing to 4 s.", "Our DFT code, HSE06 single point with band energies, 2 runs (8 atoms, 36 k-points, light settings): 62 s (bands at 28 k-points) and 62 s (bands at 20 k-points) on 16 vCPUs (AMD EPYC).", "Our DFT code, r²SCAN single point with band energies, 2 runs (8 atoms, 72 k-points): 9 s (bands at 137 k-points) and 13 s (bands at 138 k-points) on 16 vCPUs (Intel Xeon).", "BoltzTraP2, band interpolation and Boltzmann transport, 3 runs (8 atoms, 4 bands): from 13 s to 16 s (both of those: 455 irreducible k-points) on 4 vCPUs (Intel Xeon), summing to 44 s.", "BoltzTraP2, band interpolation and search for valleys (8 atoms, 4 bands, 186 irreducible k-points): 5 s on 4 vCPUs (Intel Xeon).", "Together these used 46 vCPU-minutes."]}}